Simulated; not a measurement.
{"formula": "KY(TeO3)2", "space_group": "Pnma", "property": "the band gap in LAK, TASK, mTASK or HLE17, semilocal stand-ins for a hybrid", "method": {"name": "a meta-GGA made for gaps, starting from the crystal as relaxed in r²SCAN", "program": "VASP 6.6.1", "settings": {"functional": "HLE17"}, "run_in": "HLE17", "in_general": "Each meta-GGA is self-consistent on the ground state's structure and magnetic order, without spin–orbit coupling. Against measured gaps, our mean signed errors for s–p semiconductors and for insulators over 4.5 eV were: TASK +0.1 and −0.5 eV, mTASK +0.4 and +0.5, LAK −0.2 and −2.4, HLE17 −0.3 and −1.7, and r²SCAN −0.6 and −2.5. All were low for oxides with empty d shells, and TASK averaged −0.7 in oxides and fluorides. VASP gives the levels, and our own scripts find the band edges. Any check in GPAW calls Libxc through a wrapper of our own for LAK and HLE17, and makes some of its PAW files afresh.", "caveats": ["HLE17's authors scaled its exchange and correlation empirically, partly to match semiconductors' measured band gaps, and this crystal may have been among those used."]}, "structure": {"cell": {"a": 13.617, "b": 6.013, "c": 8.601}, "sites": [["K", "4c", 0.1277, 0.25, 0.002], ["Y", "4c", 0.4086, 0.25, 0.7882], ["Te", "4c", 0.1975, 0.25, 0.5055], ["Te", "4c", 0.4205, 0.25, 0.2205], ["O", "4c", 0.3318, 0.25, 0.5534], ["O", "4c", 0.4791, 0.25, 0.0242], ["O", "8d", 0.0099, 0.5135, 0.8065], ["O", "8d", 0.2012, 0.0106, 0.368]], "relaxed_in": "r²SCAN", "starting_structure": "a measured one from the Crystallography Open Database"}, "values": {"band_gap_in_HLE17_in_eV": 3.82, "excess_of_the_least_direct_gap_over_the_band_gap_in_HLE17_in_eV": 0}, "notes_on_the_results": {"notes": ["Band gap in HLE17, by VASP, on the structure that r²SCAN gave: 3.82 eV, direct, at Γ.", "Band gap in r²SCAN itself, by our DFT code in the ground state: 3.45 eV, direct, at Γ."]}, "run_times": {"this_calculation": ["VASP, HLE17 ground state and band-edge search (40 atoms, 18 k-points): 31 min on 16 vCPUs (AMD EPYC)."]}}